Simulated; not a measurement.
{"step": "Ru(CH2CHCHCH2)(PhEt)* → Ru(CH2CHCHCH)(PhEt)* + H*", "covered_by": "NH*, 10 in the cell, or 5.9 a nm²", "abbreviations": {"PhEt": "ethylbenzene, C8H10"}, "face": "Ru(10-15)", "about": "Part of a network of reactions for the thermal atomic layer deposition of Ru on itself. The slab was cut from the crystal at rev-vdW-DF2's lattice (a = 2.711, c = 4.276 Å), and is 7.2 Å thick, with its lowest 50% of atoms held. It has narrow (0001) terraces, between steps of both close-packed sorts. In rev-vdW-DF2's tests of this slab with Cl, CO and an adatom, a finer k-mesh than the energies' moved an energy of adsorption by up to 0.01 eV (0.6%), a wider cell (where the site was the same) by 0.01 eV (0.6%), and more held layers by 0.13 eV (7.0%), where the percentages are of those energies' mean size.", "method": "Plane-wave PAW DFT in our DFT code. rev-vdW-DF2 made the structures and vibrations, from starts that learned potentials proposed, and r²SCAN+rVV10, optB88-vdW and RPBE are single points on those structures. optB88-vdW is close kin to rev-vdW-DF2, so their agreement shows little. RPBE has no dispersion, so it binds large fragments too weakly, to the slab and to each other. A star marks what is adsorbed. Energies are electronic, with no zero-point energy unless they say so. PET-MAD ran with D3 dispersion. The slab is Ru100, with its lowest 50 atoms held, in a cell of 1.69 nm² by 25 Å, with a dipole correction. Its k-mesh is 2×2 shifted for structures and 2×2 shifted for energies, which are extrapolated from a Gaussian smearing of 0.2 eV. Each energy had a search for lower electronic states. rev-vdW-DF2's also tested for a magnet, and the other methods have spin only where it found one. In a bond or a structure the slab's atoms are marked (s) and the layer's (l), and z is from the slab's highest atom under the layer alone. Atoms count as bonded within 1.22 times the sum of their covalent radii plus 0.1 Å, and hollows of different stacking aren't told apart. Wavenumbers are with the slab held still, so by the reduced mass the stretch of a bond to one of its atoms is too low, by up to about half where that atom is much the lighter. The layer is held still too, so the stretch of a heavy atom's bond to one of its light atoms can be several times too low. The layer's copies are spectators, and whatever the equation names is added to them. Every structure has that same count, which stay whole on the slab but are arranged anew, and its energy is taken against the layer alone, as its own search arranged it, which needn't be the lowest way. What is added can squeeze the spectators into the rest of a small cell, which can cost more than on a wide face at this coverage. Only a metal atom that is added, bare or in a complex, may bond to spectators, and not if one of its ligands is their like. Any other bond to one counts as another species, and so as another step. Whether such a layer would form, or last at a process's temperature, isn't tested here. Each reactant and product is at its lowest found, in a cell of its own with the whole layer. But Ru(CH2CHCHCH2)(PhEt)* was sought by landing the free molecule, so a lower form may lie behind a barrier. A path may pass through such a form, and the values still count from the given one.", "the_layer_alone_in_rev-vdW-DF2": {"copies_by_their_bonds": {"N to 3 Ru": 8, "N to 4 Ru": 2}}, "search": "The learned potential PET-MAD began 18 scans and 40 guesses with the bonds half made, tried tops in 64 further arrangements of the spectators, and refined the lowest. Another search began from a low pose of Ru(CH2CHCHCH2)(PhEt)* that DFT had relaxed. DFT tried only the lowest few paths, and a lower one may exist. Moves between sites, of the spectators too, are taken to be faster than the step.", "known_errors": ["Against 15 barriers of small molecules on Ru, Rh, Ir and NiAl, derived from measurements (three are those of functionals that match molecular beams, one of them RPBE), the mean absolute error was 0.41 eV (46% of the mean size) in rev-vdW-DF2, 0.50 (55%) in r²SCAN+rVV10, 0.35 (39%) in optB88-vdW and 0.16 (18%) in RPBE. On average rev-vdW-DF2 put the 7 from the gas 0.56 eV (77%) too low, the 5 splittings on the surface 0.29 eV (31%) too low and the 3 recombinations 0.28 eV (22%) too high. In rev-vdW-DF2, 29 differences between them of over 0.2 eV (0.87 on average) were 58% off, and 86% had the right sign. So rev-vdW-DF2 missed our pass mark (0.2 eV and 25%, with differences under 50% off and 85% right in sign). RPBE met it. Trends between faces are barely tested. No measured case had a halogen, a precursor or a large ligand, or was on Mo or a silicide.", "In all 26 whole reactions that were checked against tabulated enthalpies (of metal halides, carbonyls and RuO₄), all four methods put the way from the gaseous precursor to the film too far uphill, by a mean 1.6 to 1.9 eV a molecule (47% to 57% of the mean size). Their spread doesn't show this error, and how it's shared among the steps is unknown.", "That check is of clean faces. Among spectators only two values were checked, water's binding among O on Ru and CO's barrier to burning among O on Rh (with 0.44 of a layer, against the measured 0.5), and the mean absolute error was 0.18 eV (20% of the mean size) in rev-vdW-DF2, 0.33 (37%) in r²SCAN+rVV10, 0.18 (21%) in optB88-vdW and 0.27 (30%) in RPBE. These are too few for a pass.", "A lower arrangement may exist. A fragment that is no step's reactant has seldom had such a start.", "Of 161 random states and tops on covered faces, a search twice as long from another seed found one lower by over 0.1 eV for 29 (18%), by 1.12 eV at most, and only a higher one for 25. It found one for 1 of the 2 that had none.", "In 14 random cases with no spin in the narrower cells, VASP's r²SCAN+rVV10 gave the saddles' heights over their two ends within 0.008 eV of this program's on average (1.0% of their mean size), and 0.04 eV at worst."], "outcome": "The top is a saddle that was converged on DFT's forces, with a negative curvature along its mode. DFT relaxations from its two sides gave the structures before and after it. Those could stop at 0.05 eV/Å, so either may be a shelf and no true minimum.", "top_above_the_reactants_eV": {"covered": {"rev-vdW-DF2": 0.74, "r²SCAN+rVV10": 0.74, "optB88-vdW": 0.85, "RPBE": 0.82, "range": "0.11 eV, 14% of their mean size (0.11 eV without RPBE)"}}, "top_above_the_free_molecule_eV": {"covered": {"rev-vdW-DF2": -2.14, "r²SCAN+rVV10": -2.48, "optB88-vdW": -2.11, "RPBE": 1.03, "range": "3.51 eV, 181% of their mean size (0.37 eV without RPBE)", "signs": "differ, but only by RPBE's"}, "clean": {"rev-vdW-DF2": -4.92, "r²SCAN+rVV10": -5.48, "optB88-vdW": -4.71, "RPBE": -2.02}}, "rise_of_the_top_from_the_clean_face_eV": {"rev-vdW-DF2": 2.78, "r²SCAN+rVV10": 3.01, "optB88-vdW": 2.6, "RPBE": 3.05, "range": "0.45 eV, 16% of their mean size (0.41 eV without RPBE)", "signs": "agree"}, "entrance": "PET-MAD pressed the molecule through the layer onto the slab and lifted it off in several ways, and DFT relaxed only the highest point of the lowest one or two, with the height of its centre held and springs that keep its bonds from stretching far, which can raise it. A point whose layer then moved by over 0.8 Å is passed over, so the easiest way in may be lower. It lay 4.0 Å from the slab, and at -0.32 eV against the free molecule in rev-vdW-DF2. So no clear barrier over the gas was seen, but the potential may hide one further in.", "rates": {"about": "By transition-state theory, at kT/h over the highest in free energy of the top and the two sides, with no tunnelling, diffusion or count of equivalent paths. Where two fragments meet, a constant is per site, and is to be multiplied by both coverages. The adsorbate's atoms vibrate harmonically on a rigid slab, with imaginary modes and those under 50 cm⁻¹ raised to that, which understates the entropy of what is loosely bound. They leave out the layer's own vibrations and the entropy of its arrangements. The products apart have no energy here, so no rise to them is counted.", "°C": [200, 300, 400], "forward": {"rev-vdW-DF2_zero_point_change_to_the_top_eV": -0.13, "rev-vdW-DF2_prefactor_over_the_top_at_300_°C_per_s": "4.7e+12", "log10_rate_constant_per_s": {"rev-vdW-DF2": [6.1, 7.3, 8.1], "r²SCAN+rVV10": [6.1, 7.3, 8.1], "optB88-vdW": [4.9, 6.3, 7.3], "RPBE": [5.2, 6.6, 7.5], "range": [1.2, 1.0, 0.8], "range_without_RPBE": [1.2, 1.0, 0.8]}}, "from_the_gas": {"about": "Of an ideal gas that is trapped at every collision, and then either leaves or takes this step, on 15 sites a nm². It assumes a free way to where the path begins, which may be a ready hole in the layer, so the real chance may be orders of magnitude lower.", "collisions_per_site_and_s_at_10_Pa": [5000.0, 4500.0, 4200.0], "log10_chance_per_collision_if_the_way_in_is_free": {"rev-vdW-DF2": [0.0, 0.0, 0.0], "r²SCAN+rVV10": [0.0, 0.0, 0.0], "optB88-vdW": [0.0, 0.0, 0.0], "RPBE": [-15.7, -14.0, -12.7], "range": [15.7, 14.0, 12.7], "range_without_RPBE": [0.0, 0.0, 0.0]}}}, "in_rev-vdW-DF2": {"apart": {"Ru(CH2CHCHCH2)(PhEt)*": "Ru to 5 Ru; C to 1 Ru (×6)"}, "along_the_path": {"before": {"eV_against_the_top_on_the_structures_mesh": -0.75, "parting_C9–H11_Å": 1.1, "bonded": "Ru to 5 Ru; C to 1 Ru (×6)"}, "top": {"eV_against_the_top_on_the_structures_mesh": 0.0, "parting_C9–H11_Å": 1.22, "bonded": "Ru to 5 Ru; C to 1 Ru (×6); H to 1 Ru; C to 2 Ru"}, "after": {"eV_against_the_top_on_the_structures_mesh": -0.38, "parting_C9–H11_Å": 2.06, "bonded": "Ru to 5 Ru; C to 1 Ru (×7); H to 3 Ru"}}, "at_the_top": {"bonds_to_the_slab_Å": {"Ru1–Ru(s)": [2.53, 2.61, 2.65, 2.76, 2.77], "C2–Ru(s)": [2.17], "C5–Ru(s)": [2.24], "C7–Ru(s)": [2.14], "C9–Ru(s)": [2.2], "H11–Ru(s)": [1.98], "C22–Ru(s)": [2.46], "C24–Ru(s)": [2.42, 2.49], "C26–Ru(s)": [2.26]}, "own_bonds_Å": {"C2–C5": 1.43, "C5–C7": 1.47, "Ru1–C9": 2.13, "C7–C9": 1.48, "C9–H11": 1.22, "C12–C16": 1.54, "Ru1–C19": 2.32, "C16–C19": 1.52, "C19–C20": 1.42, "C20–C22": 1.39, "C22–C24": 1.45, "C24–C26": 1.44, "Ru1–C28": 2.12, "C19–C28": 1.45, "C26–C28": 1.46}, "bader_charge_e": -0.65, "bader_charges_e": {"Ru1": 0.33, "C2": -0.16, "C5": -0.11, "C7": -0.1, "C9": -0.3, "C12": 0.03, "C16": 0.06, "C19": -0.08, "C20": -0.01, "C22": -0.09, "C24": -0.12, "C26": -0.11, "C28": -0.1}, "work_function_eV": {"the_layer_alone": 3.76, "with_it": 3.48}, "wavenumbers_cm-1": "444i 53 77 84 93 105 113 133 159 177 203 212 217 227 254 279 321 347 368 376 417 444 481 489 502 529 584 621 637 674 706 727 764 768 796 815 837 856 864 887 888 911 940 943 960 977 992 1008 1036 1044 1096 1122 1132 1154 1189 1220 1276 1282 1287 1318 1320 1353 1355 1358 1386 1422 1426 1426 1442 1451 1478 1692 2848 2918 2939 2950 2989 3003 3005 3006 3023 3029 3033 3042 3061 3064 3100", "to_the_nearest_spectators_Å": ["H21–H(l) 1.75", "H3–H(l) 2.27", "C7–N(l) 2.87"], "structure_Å": "Ru1 0.00 0.00 0.82; C2 3.41 -3.74 1.90; H3 2.39 -4.13 1.80; H4 4.11 -4.45 2.36; C5 3.63 -2.35 2.13; H6 4.59 -2.07 2.59; C7 2.61 -1.29 2.11; H8 2.74 -0.49 2.84; C9 1.29 -1.56 1.51; H10 0.71 -2.42 1.91; H11 1.55 -2.13 0.47; C12 -2.10 0.46 4.78; H13 -2.57 1.45 4.90; H14 -2.75 -0.29 5.26; H15 -1.15 0.48 5.33; C16 -1.87 0.13 3.30; H17 -2.83 0.09 2.76; H18 -1.44 -0.88 3.23; C19 -0.94 1.12 2.62; C20 -1.39 2.47 2.50; H21 -2.44 2.68 2.75; C22 -0.55 3.54 2.28; H23 -0.91 4.55 2.51; C24 0.86 3.30 2.06; H25 1.57 4.11 2.19; C26 1.37 1.97 2.24; H27 2.44 1.88 2.48; C28 0.49 0.90 2.68; H29 0.87 0.17 3.40; Ru(s) 0.71 0.06 -1.69; Ru(s) -0.57 -2.09 -0.92; Ru(s) -1.93 0.20 -0.99; Ru(s) 2.62 -0.51 0.11; Ru(s) 1.29 2.01 -0.02; Ru(s) 3.96 -2.89 -0.02; Ru(s) 0.05 4.34 0.03; H(l) -3.66 2.25 1.57; H(l) 0.25 -4.87 1.70; N(l) 4.32 0.47 0.61"}}, "notes": ["In RPBE the reactant lies above the free molecule at this structure, so barriers and rates from that state mean little there."], "notes_on_the_results": {"doubts": ["Ru(CH2CHCHCH2)(PhEt)* on the clean face has a ring that lies on the slab, and holds its Ru by only one carbon, so it's well on the way to splitting."]}, "run_times": ["a search for a fragment's layers with the learned potential PET-MAD (170 atoms): 4,888 s on 16 vCPUs (AMD EPYC).", "anneals by molecular dynamics, and relaxations with a learned potential, and not DFT (120 atoms): 128 s on one shared H100.", "relaxations with a learned potential, and not DFT (120 atoms): 1 s on one shared H100.", "rev-vdW-DF2 relaxation of a slab in our DFT code, 5 runs (120 atoms): 197 to 548 s each on 16 vCPUs (AMD EPYC, Intel Xeon).", "rev-vdW-DF2 single point on a slab in our DFT code, with a search for lower electronic states, 4 runs (120 to 149 atoms): 63 to 2,009 s each on 16 vCPUs (AMD EPYC, Intel Xeon).", "a search for a fragment's poses with the learned potential PET-MAD (129 atoms): 3,362 s on 16 vCPUs (Intel Xeon).", "a search for a step's saddles with the learned potential PET-MAD, 3 runs (129 to 149 atoms): 914 to 3,196 s each on 16 vCPUs (AMD EPYC).", "a search for a fragment's poses among spectators with the learned potential PET-MAD (149 atoms): 1,539 s on 16 vCPUs (AMD EPYC).", "rev-vdW-DF2 search for a saddle and its ends in our DFT code, with the learned potential PET-MAD choosing the steps, 2 runs (149 atoms): 5,305 to 6,010 s each on 16 vCPUs (AMD EPYC, Intel Xeon).", "r²SCAN+rVV10 single point on a slab in our DFT code, with a search for lower electronic states, 2 runs (120 to 149 atoms): 257 to 1,043 s each on 16 vCPUs (AMD EPYC, Intel Xeon).", "optB88-vdW single point on a slab in our DFT code, with a search for lower electronic states, 2 runs (120 to 149 atoms): 94 to 218 s each on 16 vCPUs (AMD EPYC, Intel Xeon).", "RPBE single point on a slab in our DFT code, with a search for lower electronic states, 2 runs (120 to 149 atoms): 59 to 96 s each on 16 vCPUs (AMD EPYC, Intel Xeon).", "rev-vdW-DF2 force constants of an adsorbate by finite differences in our DFT code, 5 runs (149 atoms): 1,394 to 5,175 s each on 16 vCPUs (AMD EPYC, Intel Xeon)."]}